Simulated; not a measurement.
{"formula": "ThRh2B2C", "space_group": "I4/mmm", "property": "relaxed structure and formation energy", "method": {"name": "r²SCAN", "program": "our DFT code", "known_error": "On alloys and other crystals with few anions or none in our tests, it missed measured formation enthalpies by 0.05 eV per atom and volumes by 1.5% on average. Its competing phases and elements may have used any of our builds. Put on one zero, their energies agreed within 0.13 meV per atom in nine of ten, but about one magnetic run in fifty ended in another state."}, "notes": ["A learned potential took the relaxation's first steps, and DFT finished it. No distortion of lower symmetry was looked for, except any that an order of spins or orbitals brings, so the crystal may be unstable against one.", "The values with spin–orbit coupling rest on a further run, with no atom moved. All the others leave it out. In our tests on ThN and ThTe, the coupling raised the formation energy by 0.01 eV per atom in our DFT code, but by 0.06 and 0.03 in VASP.", "The hull is built from a list of measured and predicted phases of these elements, in the same method. Most of those were relaxed by a learned potential and then loosely by DFT, which in a few left the potential's cell as it was.", "In our tests the cohesive energies of 22 transition metals missed by 0.4 eV per atom on average, and a compound carries its elements' errors in proportion.", "In our tests the cohesive energies of Th to Cm missed by up to 1 eV per atom.", "The states at the Fermi level are averaged over about 0.1 eV.", "Our list of phases has no other structure of this formula, so none was compared.", "The relaxed crystal is itself among the listed phases, one from the Materials Project.", "Thorium has no stable isotope, so this crystal is radioactive."], "structure": {"cell": {"a": 3.867, "c": 10.208}, "sites": [["Th", "2a", 0, 0, 0], ["Rh", "4d", 0, 0.5, 0.25], ["B", "4e", 0, 0, 0.3515], ["C", "2b", 0, 0, 0.5]], "relaxed_in": "r²SCAN", "before_relaxation": {"source": "a calculated one from the Open Quantum Materials Database", "space_group": "I4/mmm", "cell": {"a": 3.885, "c": 10.239}, "sites": [["Th", "2a", 0, 0, 0], ["Rh", "4d", 0, 0.5, 0.25], ["B", "4e", 0, 0, 0.3519], ["C", "2b", 0, 0, 0.5]]}}, "values": {"formation_energy_eV_per_atom": -0.744, "energy_above_hull_meV_per_atom": 0, "cohesive_energy_eV_per_atom": 6.88, "band_gap_eV": 0.0, "states_at_fermi_level_per_eV_per_atom": 0.17, "unenhanced_sommerfeld_coefficient_mJ_per_K2_per_mol_of_atoms": 0.4, "density_g_per_cm3": 10.26, "volume_Å3_per_atom": 12.72, "magnetic_order": "none", "formation_energy_with_spin_orbit_eV_per_atom": -0.741, "band_gap_with_spin_orbit_eV": 0.0, "states_at_fermi_level_with_spin_orbit_per_eV_per_atom": 0.17, "dimensions_of_bonding": 3, "is_polar": false, "nearest_neighbours_Å": {"B–C": 1.52, "Rh–B": 2.19, "Th–C": 2.73}, "neighbours": {"Th": "4 C at 2.73 Å, 10 B (8 at 3.13 and 2 at 3.59 Å), 8 Rh at 3.20 Å and 4 Th at 3.87 Å", "Rh": "4 B at 2.19 Å, 4 Rh at 2.73 Å and 4 Th at 3.20 Å [RhB₄ tetrahedron, angles 103 to 124°]", "B": "1 C at 1.52 Å and 4 Rh at 2.19 Å", "C": "2 B at 1.52 Å (180° apart) and 4 Th at 2.73 Å"}, "lowest_mixture_of_other_formulas": [{"formula": "ThRh3B", "space_group": "Pm-3m", "share_of_atoms": 0.417, "formation_energy_eV_per_atom": -0.925, "structure_is_from": "the Materials Project"}, {"formula": "ThRhB4", "space_group": "I4/mmm", "share_of_atoms": 0.333, "formation_energy_eV_per_atom": -0.723, "structure_is_by_analogy": true}, {"formula": "C", "share_of_atoms": 0.139}, {"formula": "ThRhBC", "space_group": "P4/nmm", "share_of_atoms": 0.111, "formation_energy_eV_per_atom": -0.744, "structure_is_from": "Alexandria"}], "energy_above_that_mixture_meV_per_atom": -35}, "notes_on_the_results": {"notes": ["Through its 4 C, Th shares edges with 4 Th, and corners with 4 Th (Th–C–Th 180°). That count leaves out Rh and B.", "The formation energy is relative to fcc Th, fcc Rh, α-rhombohedral B and graphite.", "No lower state came from starting with parallel spins.", "Its electrons could fill whole bands, but these overlap the next by at least 1.80 eV."]}, "run_times": {"relaxation_and_ground_state": ["Our DFT code, r²SCAN single point, 5 runs (6 atoms): from 6 s (147 k-points, spin-polarised) to 9 s (400 k-points, spin-polarised, light settings) on 4 vCPUs, summing to 35 s.", "Our DFT code, r²SCAN relaxation (6 atoms, 512 k-points, 5 steps): 12 s on 4 vCPUs (AMD EPYC).", "Our DFT code, r²SCAN relaxation (6 atoms, 1,125 k-points, 4 steps): 6 s on 16 vCPUs (AMD EPYC).", "Our DFT code, r²SCAN single point with band energies (6 atoms, 576 k-points, bands at 284 k-points): 13 s on 4 vCPUs (AMD EPYC).", "Our DFT code, r²SCAN single point with density of states (6 atoms, 243 k-points, 1,944-point k-mesh for the density of states): 9 s on 4 vCPUs (AMD EPYC).", "Our DFT code, r²SCAN+SOC single point with density of states (6 atoms, 243 k-points, 1,944-point k-mesh for the density of states): 11 s on 16 vCPUs (AMD EPYC).", "Together these used 9.1 vCPU-minutes."]}}